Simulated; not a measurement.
{"formula": "Sc4Rh5Cu", "space_group": "P4/mmm", "property": "electric field gradients and quadrupole couplings", "method": {"name": "r²SCAN", "program": "dft", "known_error": "In our tests on 74 crystals, 83 quadrupole couplings of various elements lay typically 10% from the measured ones, and within 25% four times in five, though small ones can be far off."}, "notes": ["The gradients are for atoms at rest. Vzz is the tensor's principal value of largest size. A coupling is the size of eQVzz/h, for the isotope's tabulated quadrupole moment Q (Stone, IAEA, INDC(NDS)-0833, 2021). A site's number counts its element's sites in the structure's order."], "structure": {"cell": {"a": 3.192, "c": 15.42}, "sites": [["Sc", "2g", 0, 0, 0.1054], ["Sc", "2g", 0, 0, 0.3166], ["Rh", "1c", 0.5, 0.5, 0], ["Rh", "2h", 0.5, 0.5, 0.2071], ["Rh", "2h", 0.5, 0.5, 0.4121], ["Cu", "1b", 0, 0, 0.5]], "relaxed_in": "r²SCAN", "starting_structure": "a calculated one from the Alexandria database"}, "values": {"sites": {"Sc1": {"Vzz_1e21_V_per_m2": -0.13, "asymmetry": 0.0, "isotope": "45Sc", "quadrupole_coupling_size_MHz": 0.669, "highest_NQR_line_MHz": 0.143}, "Sc2": {"Vzz_1e21_V_per_m2": -0.44, "asymmetry": 0.0, "isotope": "45Sc", "quadrupole_coupling_size_MHz": 2.35, "highest_NQR_line_MHz": 0.503}, "Rh1": {"Vzz_1e21_V_per_m2": null}, "Rh2": {"Vzz_1e21_V_per_m2": 0.32, "asymmetry": 0.0}, "Rh3": {"Vzz_1e21_V_per_m2": 2.18, "asymmetry": 0.0}, "Cu": {"Vzz_1e21_V_per_m2": 3.67, "asymmetry": 0.0, "Vzz_axis": "along c (towards a neighbouring Sc)", "isotope": "63Cu", "quadrupole_coupling_size_MHz": 19.5, "highest_NQR_line_MHz": 9.77}}}, "ground_state": {"method": "r²SCAN", "program": "dft", "energy_above_hull_meV_per_atom": 26, "magnetic_order": "none"}, "notes_on_the_results": {"notes": ["In 10²¹ V/m², Vzz comes out as +0.23 (asymmetry 0.00) at Rh1. That isn't given as a value, since it changes much with the k-points.", "By Löwdin's projections, Cu's d orbitals hold 9.73 electrons, and dxy + dx²−y² − (dxz + dyz)/2 − dz² is +0.07, with z along the axis of Vzz. These counts move charge from anions to cations, so they compare only between sites with like neighbours, and to about 0.03 electron. A positive imbalance makes Vzz more positive, but uneven p orbitals, which aren't counted, often outweigh it.", "At Sc1, Sc2, Rh2 and Rh3, a coarser mesh of k-points may change the gradient by up to a quarter, or by 0.04 × 10²¹ V/m² where it is small."]}, "run_times": {"this_property": ["r²SCAN single point with electric field gradients (10 atoms, 2,592 k-points): 22 s on 16 vCPUs (AMD EPYC).", "r²SCAN single point with electric field gradients (10 atoms, 1,176 k-points): 38 s on 4 vCPUs (AMD EPYC).", "r²SCAN single point (10 atoms, 576 k-points): 33 s on 4 vCPUs (AMD EPYC).", "Together these used 11 vCPU-minutes."]}}